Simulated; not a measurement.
{"formula": "ScGeSbO6", "space_group": "P4_2nm", "property": "Raman spectrum", "method": {"name": "harmonic modes at Γ, from force constants, Born charges and Raman tensors by perturbation theory in r²SCAN, with Placzek's formula for a powder's areas at 532 nm and 300 K, off resonance", "program": "The DFT code, with our own scripts for the modes, their symmetries and their areas", "known_error": "In our tests on 40 insulators, half of 110 measured Raman lines were met within 1.4%, and nine in ten within 7%; the line of largest area was the one that is measured strongest in 8 of 10 crystals (whose spectra we took from memory), and no efficiency was set against a measured one."}, "notes": ["Strongest means of largest area. Widths aren't calculated, and a narrow line may stand taller.", "Only a few kinds of bond are examined in naming a mode's motion, so it may also stretch others.", "Polar modes are given at their transverse frequencies, with only the Raman area that is scattered within about 15 cm⁻¹ of those. Their longitudinal and oblique waves scatter at other frequencies, and are left out of the lines, the total and the shares.", "Stability away from Γ wasn't calculated.", "The values leave out spin–orbit coupling.", "The remaining notes are on the crystal's structure and ground state.", "The gap in r²SCAN is typically 20 to 30% too narrow, by our tests."], "caution": "Some of these results are doubtful; see the notes after them.", "structure": {"cell": {"a": 4.631, "c": 9.16}, "sites": [["Sc", "2a", 0, 0, 0], ["Ge", "2a", 0, 0, 0.332], ["Sb", "2a", 0, 0, 0.6668], ["O", "4c", 0.184, 0.184, 0.4934], ["O", "4c", 0.1955, 0.1955, 0.1784], ["O", "4c", 0.2069, 0.2069, 0.8257]], "relaxed_in": "r²SCAN", "starting_structure": "a calculated one from the Alexandria database"}, "values": {"lines_allowed_by_symmetry": 34, "strongest_line_cm-1": 783, "strongest_line_percent_of_area": 20, "strongest_line_efficiency_1e-9_per_cm_per_sr": 56, "total_efficiency_1e-9_per_cm_per_sr": 280, "lines": [{"frequency_cm-1": 124, "symmetry": "E", "area_percent_of_strongest": "<1", "kinetic_energy_and_motion": "Sb 64%, Sc 20%"}, {"frequency_cm-1": 130, "symmetry": "B1", "area_percent_of_strongest": "<1", "kinetic_energy_and_motion": "O 100%"}, {"frequency_cm-1": 149, "symmetry": "E", "area_percent_of_strongest": "<1", "kinetic_energy_and_motion": "Ge 50%, Sc 37%"}, {"frequency_cm-1": 181, "symmetry": "B2", "area_percent_of_strongest": "<1", "kinetic_energy_and_motion": "Sb 51%, Ge 24%, Sc 16%"}, {"frequency_cm-1": 243, "symmetry": "E", "area_percent_of_strongest": "<1", "kinetic_energy_and_motion": "O 51%, Sc 35%"}, {"frequency_cm-1": 262, "symmetry": "E", "area_percent_of_strongest": "<1", "kinetic_energy_and_motion": "Ge 43%, Sb 39%, O 17%"}, {"frequency_cm-1": 276, "symmetry": "B2", "area_percent_of_strongest": "<1", "kinetic_energy_and_motion": "Ge 43%, Sb 32%, O 20%"}, {"frequency_cm-1": 279, "symmetry": "E", "area_percent_of_strongest": 1, "kinetic_energy_and_motion": "O 65%, Ge 33%"}, {"frequency_cm-1": 300, "symmetry": "E", "area_percent_of_strongest": 2, "kinetic_energy_and_motion": "O 78%"}, {"frequency_cm-1": 310, "symmetry": "E", "area_percent_of_strongest": 9, "kinetic_energy_and_motion": "O 54%, Sc 41%"}, {"frequency_cm-1": 327, "symmetry": "B1", "area_percent_of_strongest": "<1", "kinetic_energy_and_motion": "O 100%"}, {"frequency_cm-1": 330, "symmetry": "B2", "area_percent_of_strongest": 1, "kinetic_energy_and_motion": "Sc 56%, O 26%, Ge 16%"}, {"frequency_cm-1": 335, "symmetry": "A1", "area_percent_of_strongest": 2, "kinetic_energy_and_motion": "Ge 47%, Sb 46%"}, {"frequency_cm-1": 356, "symmetry": "E", "area_percent_of_strongest": "<1", "kinetic_energy_and_motion": "Sc 34%, Ge 30%, Sb 21%"}, {"frequency_cm-1": 360, "symmetry": "A1", "area_percent_of_strongest": 2, "kinetic_energy_and_motion": "Sc 71%, Ge 24%"}, {"frequency_cm-1": 411, "symmetry": "B1", "area_percent_of_strongest": 5, "kinetic_energy_and_motion": "O 100%"}, {"frequency_cm-1": 442, "symmetry": "A1", "area_percent_of_strongest": "<1", "kinetic_energy_and_motion": "O 71%"}, {"frequency_cm-1": 456, "symmetry": "E", "area_percent_of_strongest": 70, "kinetic_energy_and_motion": "O 98%; stretches Ge–O"}, {"frequency_cm-1": 502, "symmetry": "E", "area_percent_of_strongest": 1, "kinetic_energy_and_motion": "O 92%"}, {"frequency_cm-1": 531, "symmetry": "E", "area_percent_of_strongest": 4, "kinetic_energy_and_motion": "O 96%"}, {"frequency_cm-1": 538, "symmetry": "B2", "area_percent_of_strongest": "<1", "kinetic_energy_and_motion": "O 94%"}, {"frequency_cm-1": 564, "symmetry": "A1", "area_percent_of_strongest": 24, "kinetic_energy_and_motion": "O 98%; stretches Ge–O"}, {"frequency_cm-1": 571, "symmetry": "E", "area_percent_of_strongest": 2, "kinetic_energy_and_motion": "O 97%; stretches Sb–O"}, {"frequency_cm-1": 572, "symmetry": "B2", "area_percent_of_strongest": "<1", "kinetic_energy_and_motion": "O 95%; stretches Ge–O and Sb–O"}, {"frequency_cm-1": 582, "symmetry": "A1", "area_percent_of_strongest": 93, "kinetic_energy_and_motion": "O 100%"}, {"frequency_cm-1": 594, "symmetry": "E", "area_percent_of_strongest": 15, "kinetic_energy_and_motion": "O 95%; stretches Sb–O"}, {"frequency_cm-1": 602, "symmetry": "E", "area_percent_of_strongest": "<1", "kinetic_energy_and_motion": "O 92%; stretches Sb–O"}, {"frequency_cm-1": 621, "symmetry": "A1", "area_percent_of_strongest": 40, "kinetic_energy_and_motion": "O 100%; stretches Sb–O"}, {"frequency_cm-1": 663, "symmetry": "B2", "area_percent_of_strongest": 12, "kinetic_energy_and_motion": "O 85%"}, {"frequency_cm-1": 696, "symmetry": "B2", "area_percent_of_strongest": 4, "kinetic_energy_and_motion": "O 78%, Sc 15%"}, {"frequency_cm-1": 738, "symmetry": "A1", "area_percent_of_strongest": 74, "kinetic_energy_and_motion": "O 99%; stretches Sb–O and Ge–O"}, {"frequency_cm-1": 738, "symmetry": "B2", "area_percent_of_strongest": 35, "kinetic_energy_and_motion": "O 94%; stretches Sb–O and Ge–O"}, {"frequency_cm-1": 783, "symmetry": "A1", "area_percent_of_strongest": 100, "kinetic_energy_and_motion": "O 99%"}, {"frequency_cm-1": 799, "symmetry": "B2", "area_percent_of_strongest": "<1", "kinetic_energy_and_motion": "O 100%"}], "optical_modes_by_where_symmetry_allows_them": {"Raman": "3B1 + 9B2", "Raman and infrared": "8A1 + 14E", "neither Raman nor infrared": "3A2"}, "mean_electronic_permittivity": 4.2}, "ground_state": {"method": "r²SCAN", "program": "dft", "energy_above_hull_meV_per_atom": 48, "magnetic_order": "none"}, "notes_on_the_results": {"notes": ["The line at 582 cm⁻¹ is 93% as strong as the strongest, so a small error could make them change places.", "In the vibration at 783 cm⁻¹, with the largest move of an atom taken as 0.1 Å, the first-order changes of length include −0.01 to +0.06 Å for Ge–O (1.90 to 1.92 Å long), −0.01 to +0.07 Å for Sb–O (1.99 to 2.00 Å long) and −0.10 to −0.01 Å for Sc–O (2.07 to 2.09 Å long, and changing most at 2.07).", "For the three strongest lines, the sites with at least 15% of the kinetic energy are: O1 (94%) in the A1 line at 783 cm⁻¹; O3 (68%) and O2 (19%) in the A1 line at 582 cm⁻¹; O2 (58%) and O3 (38%) in the A1 line at 738 cm⁻¹. An element's sites are numbered in the structure's order.", "With a least direct gap of only 2.68 eV in r²SCAN, the Raman strengths are rough, and in our test a gap of 1.2 eV gave ZnO the wrong strongest line. They grow fast as a gap narrows, so any error in the gap shows in them, and a laser of 2.33 eV that is near the real gap, or above it, gives other strengths, by resonance.", "The remaining notes are on the crystal's structure and ground state.", "The crystal lies 48 meV per atom above another structure of this formula, one from our own calculations in space group P321."]}, "run_times": {"this_property": ["r²SCAN DFPT Γ-point phonons, permittivity and Born charges with their ground state (18 atoms, 64 k-points, further k-points of its own for the field's response): 41 s on 16 vCPUs (AMD EPYC).", "r²SCAN DFPT Raman tensors and χ⁽²⁾ with their ground state (18 atoms, 75 k-points, further k-points of its own for the field's response): 99 s on 16 vCPUs (Intel Xeon).", "Together these used 37 vCPU-minutes."]}}